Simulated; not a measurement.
{"formula": "FrCuCl6", "space_group": "P-1", "property": "refractive index and optical absorption", "method": {"name": "r²SCAN+rVV10 by independent particles, moved to HSE06's gap, without excitons, local fields, phonons or spin–orbit coupling", "program": "dft"}, "notes": ["The onsets share the error of HSE06's gap. In our one test on a compound with trivalent Cu, Ag or Au, the mixed-valent AgO, HSE06's gap was a few tenths of an eV narrower than the measured one, though it often overstates other metals' gaps between d levels.", "Coordinates of k are in the reciprocal axes of the conventional cell.", "The remaining notes are on the crystal's structure and ground state.", "Nearly all the compounds of Fr from which the hull is built are copies of like elements' compounds, so a missing competing phase is likelier than usual.", "r²SCAN binds monovalent Cu in halides too weakly against divalent Cu and the metal, by 0.3 to 0.5 eV for each Cu atom in our tests against measurement. So it makes the real CuCl, CuBr and CuI unstable, and halides with less Cu too stable.", "r²SCAN+rVV10 puts Cu's and Ag's filled d levels too high, so such a compound's gap is typically 1 to 2 eV too narrow, and can close."], "caution": "Some of these results are doubtful; see the notes after them.", "values": {"refractive_index_at_long_wavelengths": 1.99, "electronic_permittivity": 3.97, "refractive_index_at_589_nm": 2.03, "refractive_index_at_589_nm_by_polarisation": {"at 19° from b": 1.64, "at 46° from c": 2.11, "at 44° from a": 2.31}, "birefringence_at_long_wavelengths": 0.153, "birefringence_at_589_nm": 0.667, "abbe_number": null, "onset_of_direct_absorption_at_1_per_μm_eV": 1.96, "onset_above_band_gap_eV": 0.17, "onset_of_direct_absorption_at_10_per_μm_eV": 2.0, "direct_absorption_at_589_nm_per_μm": 4.1, "efficiency_of_an_ideal_solar_cell_0.5_μm_thick_by_direct_absorption_percent": 17.9}, "structure": {"cell": {"a": 5.955, "b": 6.958, "c": 6.6, "alpha": 75.85, "beta": 98.19, "gamma": 68.29}, "sites": [["Fr", "1a", 0, 0, 0], ["Cu", "1f", 0.5, 0, 0.5], ["Cl", "2i", 0.181, 0.4273, 0.0974], ["Cl", "2i", 0.3199, 0.7901, 0.616], ["Cl", "2i", 0.3579, 0.1971, 0.6997]], "relaxed_in": "r²SCAN+rVV10", "starting_structure": "a guess, made by putting other elements into another crystal's structure, with its cell estimated from like compounds, by learned potentials and a fit to DFT's volumes"}, "ground_state": {"method": "r²SCAN+rVV10", "program": "dft", "energy_above_hull_meV_per_atom": 57, "magnetic_order": "none"}, "notes_on_the_results": {"notes": ["The shift to HSE06's gap, of 1.01 eV, is probably set by d or f levels. It would then be false for the other transitions, and this spectrum far from the real one.", "Every transition is moved up by 1.01 eV, which makes the least direct gap 1.96 eV, as in HSE06. The band gap in HSE06 is 1.79 eV, and without phonons nothing is absorbed between the two.", "The transition across r²SCAN+rVV10's least direct gap, at a point near k = (−0.32, 0.24, 0.42), is weak: its Kane energy 2|p|²/m is 0.04 eV, as a mean over polarisations. The first transition at that point whose mean Kane energy is 1 eV or more lies 2.19 eV higher. But absorption is strong just above that gap, so the transition across the least direct gap doesn't describe the edge.", "Some polarisation reaches 1 per μm at 1.96 eV, and at 2.41 eV all of them do, a spread of 0.46 eV. The first polarisation lies at 14° from b and the last at 57° from c, 80° apart. In between, the strongest absorption falls back to 0.01 per μm, at 2.25 eV.", "Up to 9 eV, the mean ε₂, smoothed by 0.1 eV, has 5 peaks, of which the lowest in energy and the most prominent are 0.99 at 2.0 eV, 3.1 at 2.6 eV, 8.7 at 4.7 eV and 1.4 at 5.6 eV.", "Light of 589 nm lies above the direct gap, so the index there is the real part of a complex one, which we haven't tested and which can change fast with the wavelength. The mean index rises by 0.0081 from 656 to 486 nm, for an Abbe number of 126.4, which doesn't count, since the crystal absorbs at or near those wavelengths.", "Sunlight (AM1.5G) offers 19.9 mA/cm² above the band gap of 1.79 eV, of which a film 500 nm thick on a mirror, with no reflection at its front, absorbs 13.1 by direct transitions. With only the radiative loss of a perfect absorber with that gap, a film's efficiency would be 17.9%. That is as uncertain as the absorption near the edge.", "The shift exceeds the gap that it corrects, so the strength of the absorption near the edge is uncertain. Local fields, which are strong in a molecule or a molecular ion, would lower the index most along its bonds, and can halve the birefringence.", "If this gap lies between the filled and the empty d levels of Cu, HSE06 may overstate it, since in pyrite it sets such levels over 1 eV farther apart than GW does (Zhang and Jiang, 2021, Front. Chem. 9, 747972). The onsets would then be too high, and the index too low.", "In hindsight, the test on AgO probably shows no error of HSE06's."], "on_the_method": {"known_error": "In our test on pyrite, in which so large a shift was set by d levels, this method put the edge of absorption over 1 eV too high."}}, "run_times": {"this_property": ["HSE06 single point with band energies (8 atoms, 80 k-points, bands at 9 k-points): 14 s on 16 vCPUs (AMD EPYC).", "r²SCAN+rVV10 single point with independent-particle optics, 2 runs (8 atoms, 150 k-points): 13 s (1 k-point for the optics, 14 empty bands) and 2.3 min (43 empty bands, k·p interpolation between the k-points) on 16 vCPUs.", "Together these used 43 vCPU-minutes."]}}